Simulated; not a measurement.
{"formula": "SrMg2V2O8", "space_group": "I4_1cd", "property": "elastic stiffness", "method": {"name": "r²SCAN, from the stresses under strains of about 1% with the atoms relaxed, at 0 K", "program": "dft", "known_error": "In our tests of r²SCAN on semiconductors and insulators without moments, the bulk modulus was typically 6% from the measured one (167 crystals), and the shear modulus 4%, mostly too high (57)."}, "notes": ["The constants are the independent ones, in Voigt's notation, with x along a and y in the plane of a and b.", "The first three moduli are a polycrystal's, as Hill's means of Reuss's and Voigt's bounds, and they give the sound speeds and the Debye temperature. The hydrostatic bulk modulus is a single crystal's, in the limit of zero pressure. The minimum conductivity is Cahill's estimate of what vibrations alone would carry in the same solid fully disordered, at high temperature, and isn't the crystal's.", "An elastically stable crystal can still have unstable vibrations.", "The remaining notes are on the crystal's structure and ground state.", "In our tests on thirteen oxides of pentavalent V, the gap in r²SCAN was from 13% narrower than the measured one to 30% wider, and more often wider."], "structure": {"cell": {"a": 12.23, "c": 8.446}, "sites": [["Sr", "8a", 0, 0, 0], ["Mg", "16b", 0.1662, 0.1688, 0.2825], ["V", "16b", 0.0807, 0.2604, 0.9129], ["O", "16b", 0.001, 0.1723, 0.3165], ["O", "16b", 0.0024, 0.3538, 0.5032], ["O", "16b", 0.157, 0.1821, 0.043], ["O", "16b", 0.16, 0.3305, 0.7763]], "relaxed_in": "r²SCAN", "starting_structure": "a calculated one from the Materials Cloud three-dimensional crystals database, as copied in the data set Massive Atomic Diversity"}, "values": {"bulk_modulus_GPa": 90.6, "shear_modulus_GPa": 51.4, "young_modulus_GPa": 130, "poisson_ratio": 0.26, "elastically_stable": true, "elastic_constants_GPa": {"C11": 161, "C12": 64.5, "C13": 55.3, "C33": 144, "C44": 57.7, "C66": 45.5}, "density_g_per_cm3": 3.85, "hydrostatic_bulk_modulus_GPa": 90.3, "bulk_modulus_bounds_GPa": [90.3, 90.8], "shear_modulus_bounds_GPa": [51.1, 51.7], "universal_anisotropy_index": 0.07, "bulk_over_shear_modulus": 1.76, "young_moduli_along_x_y_z_GPa": [127, 127, 117], "linear_compressibilities_along_x_y_z_per_TPa": [3.36, 3.36, 4.35], "longitudinal_sound_speed_km_per_s": 6.43, "transverse_sound_speed_km_per_s": 3.65, "mean_sound_speed_km_per_s": 4.06, "debye_temperature_K": 526, "minimum_lattice_thermal_conductivity_W_per_m_K": 1.4}, "ground_state": {"method": "r²SCAN", "program": "dft", "energy_above_hull_meV_per_atom": 0, "magnetic_order": "none"}, "run_times": {"this_property": ["r²SCAN relaxation in a fixed cell for the elastic constants, 4 runs (52 atoms, 32 k-points): from 2.4 min (2 steps) to 3.9 min (5 steps) on 4 vCPUs, summing to 13 min.", "r²SCAN relaxation in a fixed cell for the elastic constants (52 atoms, 32 k-points, 5 steps): 59 s on 16 vCPUs (AMD EPYC).", "Together these used 68 vCPU-minutes."]}}